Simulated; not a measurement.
{"film": "amorphous GeS₂", "gas": "H₂O", "method": "Plane-wave PAW DFT in VASP 6.6.1, at Γ, in fixed periodic cells with one neutral molecule or atom of the gas. The learned potential PET-MAD-S 1.6, with D3, proposed the sites and paths, and chose the optimiser's steps. Any structure here was then relaxed on r²SCAN+rVV10's own forces, with a cutoff of 400 eV and VASP's standard PAW datasets for most non-metals. Those settings also gave the vibrations, and leave multiple bonds such as N₂'s about 1% too long. Energies are single points at those structures, with more accurate datasets and a cutoff of 600 eV, in r²SCAN+rVV10, rev-vdW-DF2, PBE0-D3(BJ) and r²SCAN. The last lacks long-range dispersion, and any of them may prefer another site or path than the first's. Spin is assumed to be absent. Energies have no zero-point or thermal term, unless they say so.", "cells": "The film is modelled by 6 periodic cells, with no surface, which were chosen from 10 for a low energy and a wide gap. First a learned NEP potential quenched them from the melt at a median of about 0.5 K/ps under 0.3 GPa, and the learned PET-MAD-S 1.6 annealed those. r²SCAN, in an earlier build of our DFT code, then aged each by keeping whichever of over 100 local disturbances lowered it, and r²SCAN+rVV10 relaxed it to zero stress. This case tried 5 of them, with their atoms relaxed again in VASP.", "check_against_measurements": "This case has no verdict of its own. r²SCAN+rVV10's medians, with zero-point energy, were compared with measurements by marks that were set beforehand. For He, Ne, H₂, O₂, Ar and N₂ in plain, melt-quenched amorphous SiO₂ they're 0.07 eV from silica glass's heats of solution on average, and five bind too strongly. That passes the mark of 0.1 eV, but is 64% of their mean size, so it shows little more than that they're small. SiO₂ of ordinary density that was built by bond switching does the same.", "known_errors": "These are in r²SCAN+rVV10, with percentages of the values' mean size. A case's cells scatter by 0.12 eV (33%) on average, as a standard deviation, so a median of five is itself rough. In cells of 22 films, nearly all of light elements, eight k-points, relaxing at the final settings, or single points in a second code (our DFT code) each moved the value by at most 0.006 eV (under 2%) on average, as did eight copies of the cell with one molecule, in the learned potential. A harder search from another seed found a site more than 0.05 eV lower in 1 of 30 cells, by 0.38 eV (57% of that one).", "film_alone": {"atoms_in_a_cell": {"Ge": 34, "S": 68}, "density_g_per_cm3": 2.72, "median_gap_at_Γ_eV": {"r²SCAN+rVV10": 1.5, "rev-vdW-DF2": 1.31, "PBE0-D3(BJ)": 2.79, "r²SCAN": 1.51}}, "definitions": "A cell's energy of solution is that of moving one molecule or atom from the vacuum to the lowest site found in that cell, and is negative where it binds. The gas has to stay whole, with no new covalent bond, though it may bind to a metal's ion, and H₂O, NH₃, HF and H₂ to any cation. The potential relaxed it from dozens of starts in each cell, and r²SCAN+rVV10 from the lowest few of those. A real film also has rare sites that cells so small lack, which could hold the first of a gas more tightly. The gas's vibrations are harmonic, with the film held. One whose force constant is negative or under 0.05 eV/Å² is listed as soft, and is raised to that wherever it's used. The film's strain energy is that of its atoms as they stand, with the gas taken away, minus the relaxed film's. Two of the film's atoms count as bonded up to 0.33 Å beyond their covalent radii's sum, but not a metal to a metal, Si or Ge, nor two cations that only share an edge. A bond is listed as broken or made only if their distance also changes by more than 0.5 Å.", "cells_with_a_value": 5, "free_gas_in_r²SCAN+rVV10": {"bonds_Å": [0.964, 0.965], "wavenumbers_per_cm": [1610, 3790, 3910]}, "median_energy_of_solution_eV": {"r²SCAN+rVV10": -0.67, "rev-vdW-DF2": -0.51, "PBE0-D3(BJ)": -0.62, "r²SCAN": -0.47}, "methods_with_dispersion_agree": {"on_the_sign": true, "spread_eV": 0.16, "as_a_percent_of_r²SCAN+rVV10's": 24}, "r²SCAN+rVV10's_median_with_the_gas's_zero-point_energy_eV": -0.59, "by_cell": {"cell 1": {"energy_above_the_free_gas_eV": {"r²SCAN+rVV10": -0.86, "rev-vdW-DF2": -0.69, "PBE0-D3(BJ)": -0.81, "r²SCAN": -0.65}, "r²SCAN+rVV10": {"zero-point_energy_above_the_free_gas's_eV": 0.08, "gas's_wavenumbers_per_cm": [210, 310, 420, 610, 880, 980, 1480, 2750, 2910], "gas's_bonds_Å": [1.01, 1.019], "nearest_contacts_Å": "O···Ge 1.94, H···S 2.02, H···S 2.02, H···Ge 2.80, H···Ge 3.06, O···S 3.20", "gas's_Bader_charge": -0.01, "from_its_centre_to_the_untouched_film's_nearest_atom_Å": 1.95, "film's_largest_move_Å": "S 1.08", "film's_strain_energy_eV": 0.8, "part_of_that_which_stays_once_the_film_is_relaxed_without_the_gas_eV": 0.42, "film's_bonds_changed": {"broken": {"Ge–S": 1}}, "gas's_atoms_from_its_centre_Å": "O -0.04 -0.05 -0.02; H 0.86 0.23 -0.41; H -0.29 0.54 0.76", "film's_atoms_within_4_Å_of_that_centre": "Ge 0.16 -1.89 0.56; S 2.58 -0.18 -1.38; S -1.35 1.36 2.28; S 1.82 -1.81 1.91; S -1.83 -2.28 1.40; Ge 1.28 -1.46 -2.60; S -0.60 -0.43 -3.21; S 0.40 -3.08 -1.29; Ge -2.06 -0.66 2.93; S 2.28 2.74 1.12; Ge 3.46 -1.91 0.15"}}, "cell 2": {"energy_above_the_free_gas_eV": {"r²SCAN+rVV10": -1.43, "rev-vdW-DF2": -1.22, "PBE0-D3(BJ)": -1.41, "r²SCAN": -1.26}, "r²SCAN+rVV10": {"zero-point_energy_above_the_free_gas's_eV": 0.06, "gas's_wavenumbers_per_cm": [150, 260, 410, 490, 660, 940, 1470, 2580, 3370], "gas's_bonds_Å": [0.987, 1.027], "nearest_contacts_Å": "O···Ge 1.94, H···S 1.98, H···S 2.30, H···Ge 2.87, O···S 3.15, O···S 3.24", "gas's_Bader_charge": 0.01, "from_its_centre_to_the_untouched_film's_nearest_atom_Å": 2.49, "film's_largest_move_Å": "Ge 0.49", "film's_strain_energy_eV": 0.33, "film's_bonds_changed": "none", "gas's_atoms_from_its_centre_Å": "O 0.03 0.04 -0.04; H -0.95 0.13 0.27; H 0.51 -0.72 0.37", "film's_atoms_within_4_Å_of_that_centre": "Ge 0.51 0.45 -1.88; S -2.77 0.90 0.45; S 2.45 1.40 -1.54; S 2.16 -2.30 0.64; S -1.02 1.89 -2.49; S 0.61 -1.48 -2.89; Ge -2.89 0.85 -1.73; S -0.10 3.85 0.51"}}, "cell 3": {"energy_above_the_free_gas_eV": {"r²SCAN+rVV10": -0.63, "rev-vdW-DF2": -0.51, "PBE0-D3(BJ)": -0.58, "r²SCAN": -0.42}, "r²SCAN+rVV10": {"zero-point_energy_above_the_free_gas's_eV": 0.09, "gas's_wavenumbers_per_cm": [190, 250, 380, 430, 740, 840, 1520, 3190, 3290], "gas's_bonds_Å": [0.992, 0.995], "nearest_contacts_Å": "O···Ge 2.00, H···S 2.09, H···S 2.25, H···S 2.85, O···S 2.98, H···S 3.03", "gas's_Bader_charge": 0.02, "from_its_centre_to_the_untouched_film's_nearest_atom_Å": 2.37, "film's_largest_move_Å": "S 0.81", "film's_strain_energy_eV": 0.71, "film's_bonds_changed": {"broken": {"Ge–S": 1}}, "gas's_atoms_from_its_centre_Å": "O 0.04 -0.01 0.05; H -0.09 -0.67 -0.68; H -0.57 0.76 -0.12", "film's_atoms_within_4_Å_of_that_centre": "Ge 1.96 0.55 0.27; S 0.40 -2.41 -1.73; S 1.37 1.87 1.96; S -0.49 -2.24 2.09; S -2.90 -1.11 -0.50; S -1.68 2.44 -1.13; S 2.51 0.94 -1.77; S 3.17 -1.11 0.84; S -1.33 0.36 -3.24; Ge -2.43 -2.66 1.04"}}, "cell 4": {"energy_above_the_free_gas_eV": {"r²SCAN+rVV10": -0.64, "rev-vdW-DF2": -0.47, "PBE0-D3(BJ)": -0.61, "r²SCAN": -0.47}, "r²SCAN+rVV10": {"zero-point_energy_above_the_free_gas's_eV": 0.05, "gas's_wavenumbers_per_cm": [190, 280, 490, 620, 760, 890, 1520, 2460, 2880], "gas's_bonds_Å": [1.013, 1.039], "nearest_contacts_Å": "O···Ge 1.91, H···S 2.00, H···S 2.03, H···Ge 2.89, O···S 2.91, H···S 2.98", "gas's_Bader_charge": -0.05, "from_its_centre_to_the_untouched_film's_nearest_atom_Å": 2.44, "film's_largest_move_Å": "S 1.06", "film's_strain_energy_eV": 1.24, "film's_bonds_changed": {"broken": {"Ge–S": 1}}, "gas's_atoms_from_its_centre_Å": "O 0.00 0.03 -0.07; H 0.17 -0.96 0.21; H -0.09 0.47 0.84", "film's_atoms_within_4_Å_of_that_centre": "Ge -1.09 1.01 -1.30; S -1.13 0.64 2.54; S 0.80 -2.29 1.60; S 2.83 -0.04 -0.70; S -0.18 2.95 -0.82; S -3.05 1.03 -0.31; S -0.89 -0.05 -3.19; Ge -0.72 -1.61 2.87"}}, "cell 5": {"energy_above_the_free_gas_eV": {"r²SCAN+rVV10": -0.67, "rev-vdW-DF2": -0.5, "PBE0-D3(BJ)": -0.62, "r²SCAN": -0.47}, "r²SCAN+rVV10": {"zero-point_energy_above_the_free_gas's_eV": 0.1, "gas's_wavenumbers_per_cm": [200, 250, 300, 490, 770, 790, 1580, 3210, 3320], "gas's_bonds_Å": [0.991, 0.994], "nearest_contacts_Å": "H···S 2.14, O···Ge 2.14, H···S 2.28, H···S 2.69, H···S 2.91, O···S 3.09", "gas's_Bader_charge": -0.01, "from_its_centre_to_the_untouched_film's_nearest_atom_Å": 2.41, "film's_largest_move_Å": "S 0.72", "film's_strain_energy_eV": 0.55, "film's_bonds_changed": {"broken": {"Ge–S": 1}}, "gas's_atoms_from_its_centre_Å": "O -0.03 -0.05 -0.04; H -0.38 0.86 0.18; H 0.84 -0.11 0.44", "film's_atoms_within_4_Å_of_that_centre": "Ge -1.28 -1.60 0.73; S -0.76 -0.70 2.80; S 2.07 -1.92 -1.13; S -1.40 2.39 1.26; S 0.20 0.81 -3.00; S 2.41 0.05 2.08; Ge 0.83 -1.31 -2.89; S -3.28 -0.31 -0.02; S 2.29 2.63 -0.26; Ge -3.29 1.90 0.19; S -0.95 -2.64 -2.84"}}}, "run_times": ["r²SCAN+rVV10 relaxation and vibrations of the free gas, in VASP (3 atoms): 507 s on 16 vCPUs (Intel Xeon).", "single points in r²SCAN+rVV10, then rev-vdW-DF2, then r²SCAN, then PBE0-D3(BJ), in VASP, 16 runs (3 to 105 atoms): 158 to 13,747 s each on 16 vCPUs (AMD EPYC, Intel Xeon).", "r²SCAN+rVV10 relaxation of the film alone, in VASP, 14 runs (102 atoms): 590 to 7,757 s each on 16 vCPUs (AMD EPYC, Intel Xeon).", "the search for sites and paths with the learned potential PET-MAD-S 1.6, 5 runs (105 atoms): 3,621 to 8,903 s each on 16 vCPUs (AMD EPYC).", "r²SCAN+rVV10 relaxation of the gas at a site, in VASP, 12 runs (105 atoms): 441 to 4,990 s each on 16 vCPUs (AMD EPYC, Intel Xeon).", "r²SCAN+rVV10 search for the saddle at a top, in VASP, 65 runs (105 atoms): 973 to 19,626 s each on 16 vCPUs (AMD EPYC, Intel Xeon).", "r²SCAN+rVV10 relaxations from both sides of the highest top, in VASP, 5 runs (105 atoms): 4,267 to 7,181 s each on 16 vCPUs (AMD EPYC, Intel Xeon).", "single points in r²SCAN+rVV10, in VASP, 10 runs (102 atoms): 530 to 1,591 s each on 16 vCPUs (AMD EPYC, Intel Xeon).", "r²SCAN+rVV10 vibrations of the gas in the held film, in VASP, 10 runs (105 atoms): 2,222 to 5,642 s each on 16 vCPUs (AMD EPYC, Intel Xeon).", "a search for the saddle at a top, in VASP, with no result as it passed its time limit: 28,804 s on 16 vCPUs (AMD EPYC).", "r²SCAN+rVV10 search for the saddle at a top, in VASP (105 atoms): 18,383 s on 32 vCPUs (Intel Xeon)."]}